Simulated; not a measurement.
{"formula": "AgNb2F12", "space_group": "P-1", "property": "infrared spectrum", "method": {"name": "r²SCAN+rVV10, from the harmonic vibrations at Γ and the Born charges, with those charges from Berry phases, and with the electronic permittivity in HSE06", "program": "dft", "known_error": "In our tests of r²SCAN on 200 measured infrared and Raman lines of 41 crystals, half of the frequencies were within 1.6% and nine in ten within 7%, soft ones worst, but no intensity was compared with a measurement; none of those tests was on a magnet."}, "notes": ["In our tests HSE06's electronic permittivity was 5% below the measured one in MnO, and 7 to 25% below PBEsol+U's in four oxides.", "By symmetry, the optical modes are 21Ag, seen in Raman spectra alone; and 21Au, seen in infrared spectra alone.", "Only a few kinds of bond are examined in naming a mode's motion, so it may also stretch others.", "The lines are at their harmonic, transverse frequencies. Stability away from Γ wasn't calculated. Intensities are areas, averaged over directions and for a mole of the formula as it's written. A relative one has the largest as 100, and is null where symmetry forbids the line. Only the main shares of the kinetic energy are given.", "The remaining notes are on the crystal's structure and ground state.", "Without a U, the gap in r²SCAN+rVV10 of a compound with moments on an open d shell can be several times too narrow.", "r²SCAN+rVV10 can choose the wrong magnetic order, or give one to a crystal that really has none."], "caution": "Some of these results are doubtful; see the notes after them.", "structure": {"cell": {"a": 4.973, "b": 5.422, "c": 8.81, "alpha": 76.46, "beta": 88.35, "gamma": 65.26}, "sites": [["Ag", "1a", 0, 0, 0], ["Nb", "2i", 0.2326, 0.5262, 0.7211], ["F", "2i", 0.1677, 0.2449, 0.2736], ["F", "2i", 0.1807, 0.2804, 0.6239], ["F", "2i", 0.1997, 0.2779, 0.9244], ["F", "2i", 0.2873, 0.7415, 0.8659], ["F", "2i", 0.2954, 0.7512, 0.5453], ["F", "2i", 0.3526, 0.6892, 0.2254]], "relaxed_in": "r²SCAN+rVV10", "starting_structure": "a guess, made by putting other elements into another crystal's structure, and relaxing or resizing it with learned potentials"}, "values": {"infrared_active_lines": 21, "strongest_line_cm-1": 596, "its_intensity_km_per_mol": 995, "total_intensity_km_per_mol": 5418, "highest_polar_longitudinal_frequency_cm-1": 757, "lines": [{"frequency_cm-1": 56, "symmetry": "Ag", "relative_intensity": null, "raman_active": true, "kinetic_energy": "F 67%, Nb 33%", "motion": "shifts NbF₆ groups"}, {"frequency_cm-1": 68, "symmetry": "Ag", "relative_intensity": null, "raman_active": true, "kinetic_energy": "F 63%, Nb 37%", "motion": "shifts NbF₆ groups"}, {"frequency_cm-1": 74, "symmetry": "Au", "relative_intensity": 1, "raman_active": false, "kinetic_energy": "F 81%, Ag 17%", "motion": "turns NbF₆ groups"}, {"frequency_cm-1": 80, "symmetry": "Au", "relative_intensity": 1, "raman_active": false, "kinetic_energy": "F 84%", "motion": "turns NbF₆ groups"}, {"frequency_cm-1": 84, "symmetry": "Ag", "relative_intensity": null, "raman_active": true, "kinetic_energy": "F 61%, Nb 39%", "motion": "shifts NbF₆ groups"}, {"frequency_cm-1": 100, "symmetry": "Au", "relative_intensity": 3, "raman_active": false, "kinetic_energy": "F 87%", "motion": "bends NbF₆ groups"}, {"frequency_cm-1": 100, "symmetry": "Ag", "relative_intensity": null, "raman_active": true, "kinetic_energy": "F 88%", "motion": "turns NbF₆ groups"}, {"frequency_cm-1": 104, "symmetry": "Au", "relative_intensity": 2, "raman_active": false, "kinetic_energy": "F 62%, Ag 34%"}, {"frequency_cm-1": 108, "symmetry": "Ag", "relative_intensity": null, "raman_active": true, "kinetic_energy": "F 99%", "motion": "turns NbF₆ groups"}, {"frequency_cm-1": 129, "symmetry": "Ag", "relative_intensity": null, "raman_active": true, "kinetic_energy": "F 92%", "motion": "bends NbF₆ groups"}, {"frequency_cm-1": 132, "symmetry": "Au", "relative_intensity": 4, "raman_active": false, "kinetic_energy": "F 53%, Ag 41%"}, {"frequency_cm-1": 139, "symmetry": "Au", "relative_intensity": 5, "raman_active": false, "kinetic_energy": "F 90%", "motion": "bends NbF₆ groups"}, {"frequency_cm-1": 153, "symmetry": "Ag", "relative_intensity": null, "raman_active": true, "kinetic_energy": "F 90%", "motion": "bends NbF₆ groups"}, {"frequency_cm-1": 157, "symmetry": "Ag", "relative_intensity": null, "raman_active": true, "kinetic_energy": "F 88%", "motion": "bends NbF₆ groups"}, {"frequency_cm-1": 160, "symmetry": "Au", "relative_intensity": 10, "raman_active": false, "kinetic_energy": "F 79%, Ag 16%", "motion": "bends NbF₆ groups"}, {"frequency_cm-1": 175, "symmetry": "Au", "relative_intensity": 9, "raman_active": false, "kinetic_energy": "F 63%, Nb 21%, Ag 16%", "motion": "bends NbF₆ groups"}, {"frequency_cm-1": 184, "symmetry": "Ag", "relative_intensity": null, "raman_active": true, "kinetic_energy": "F 92%", "motion": "bends NbF₆ groups"}, {"frequency_cm-1": 195, "symmetry": "Au", "relative_intensity": 22, "raman_active": false, "kinetic_energy": "F 76%, Nb 24%", "motion": "bends NbF₆ groups"}, {"frequency_cm-1": 206, "symmetry": "Ag", "relative_intensity": null, "raman_active": true, "kinetic_energy": "F 75%, Nb 25%", "motion": "bends NbF₆ groups"}, {"frequency_cm-1": 211, "symmetry": "Au", "relative_intensity": 23, "raman_active": false, "kinetic_energy": "F 62%, Nb 34%", "motion": "bends NbF₆ groups"}, {"frequency_cm-1": 225, "symmetry": "Au", "relative_intensity": 3, "raman_active": false, "kinetic_energy": "F 68%, Ag 19%", "motion": "bends NbF₆ groups"}, {"frequency_cm-1": 241, "symmetry": "Ag", "relative_intensity": null, "raman_active": true, "kinetic_energy": "F 86%", "motion": "bends NbF₆ groups"}, {"frequency_cm-1": 244, "symmetry": "Au", "relative_intensity": 4, "raman_active": false, "kinetic_energy": "F 79%, Ag 16%", "motion": "bends NbF₆ groups"}, {"frequency_cm-1": 246, "symmetry": "Ag", "relative_intensity": null, "raman_active": true, "kinetic_energy": "F 88%", "motion": "bends NbF₆ groups"}, {"frequency_cm-1": 266, "symmetry": "Au", "relative_intensity": 1, "raman_active": false, "kinetic_energy": "F 97%", "motion": "bends NbF₆ groups"}, {"frequency_cm-1": 275, "symmetry": "Ag", "relative_intensity": null, "raman_active": true, "kinetic_energy": "F 100%", "motion": "bends NbF₆ groups"}, {"frequency_cm-1": 300, "symmetry": "Ag", "relative_intensity": null, "raman_active": true, "kinetic_energy": "F 94%", "motion": "bends NbF₆ groups"}, {"frequency_cm-1": 323, "symmetry": "Au", "relative_intensity": 7, "raman_active": false, "kinetic_energy": "F 79%", "motion": "bends NbF₆ groups"}, {"frequency_cm-1": 326, "symmetry": "Ag", "relative_intensity": null, "raman_active": true, "kinetic_energy": "F 92%", "motion": "bends NbF₆ groups"}, {"frequency_cm-1": 350, "symmetry": "Au", "relative_intensity": 9, "raman_active": false, "kinetic_energy": "F 81%", "motion": "bends NbF₆ groups"}, {"frequency_cm-1": 380, "symmetry": "Ag", "relative_intensity": null, "raman_active": true, "kinetic_energy": "F 96%", "motion": "stretches Nb–F antisymmetrically"}, {"frequency_cm-1": 450, "symmetry": "Au", "relative_intensity": 90, "raman_active": false, "kinetic_energy": "F 94%", "motion": "stretches Nb–F antisymmetrically"}, {"frequency_cm-1": 497, "symmetry": "Au", "relative_intensity": 89, "raman_active": false, "kinetic_energy": "F 92%", "motion": "stretches Nb–F antisymmetrically"}, {"frequency_cm-1": 517, "symmetry": "Ag", "relative_intensity": null, "raman_active": true, "kinetic_energy": "F 95%", "motion": "stretches Nb–F antisymmetrically"}, {"frequency_cm-1": 596, "symmetry": "Au", "relative_intensity": 100, "raman_active": false, "kinetic_energy": "F 82%, Nb 18%", "motion": "stretches Nb–F antisymmetrically"}, {"frequency_cm-1": 633, "symmetry": "Ag", "relative_intensity": null, "raman_active": true, "kinetic_energy": "F 79%, Nb 21%", "motion": "stretches Nb–F antisymmetrically"}, {"frequency_cm-1": 664, "symmetry": "Au", "relative_intensity": 71, "raman_active": false, "kinetic_energy": "F 83%, Nb 17%", "motion": "stretches Nb–F antisymmetrically"}, {"frequency_cm-1": 671, "symmetry": "Ag", "relative_intensity": null, "raman_active": true, "kinetic_energy": "F 85%", "motion": "stretches Nb–F antisymmetrically"}, {"frequency_cm-1": 679, "symmetry": "Ag", "relative_intensity": null, "raman_active": true, "kinetic_energy": "F 86%", "motion": "stretches Nb–F"}, {"frequency_cm-1": 684, "symmetry": "Au", "relative_intensity": 67, "raman_active": false, "kinetic_energy": "F 83%, Nb 17%", "motion": "stretches Nb–F antisymmetrically"}, {"frequency_cm-1": 713, "symmetry": "Au", "relative_intensity": 24, "raman_active": false, "kinetic_energy": "F 94%", "motion": "stretches Nb–F"}, {"frequency_cm-1": 735, "symmetry": "Ag", "relative_intensity": null, "raman_active": true, "kinetic_energy": "F 83%, Nb 17%", "motion": "stretches Nb–F"}]}, "ground_state": {"method": "r²SCAN+rVV10", "program": "dft", "energy_above_hull_meV_per_atom": 0, "magnetic_order": "ferromagnetic", "kind_of_order_is_decided_in_this_method": false}, "notes_on_the_results": {"notes": ["The second strongest line, at 450 cm⁻¹, is 90% as strong as the strongest, so a small error could make them change places.", "The Born charges, as means over directions and each element's atoms, are 2.38 for Ag, 5.41 for Nb and −1.10 for F. A line's dipole needn't follow from the mean Born charges, since their principal values run from 1.79 to 2.88 for Ag and from −2.60 to −0.48 for F.", "The remaining notes are on the crystal's structure and ground state.", "The magnetic order is undecided, since the lowest states are too close to rank with confidence."]}, "run_times": {"this_property": ["r²SCAN+rVV10 finite-difference Γ-point phonons with their ground state (15 atoms, 120 k-points, spin-polarised): 6.8 min on 16 vCPUs (AMD EPYC).", "r²SCAN+rVV10 single point with Berry-phase polarisation, 46 runs (15 atoms, 280 k-points, spin-polarised): 20 to 57 s each on 16 vCPUs, summing to 28 min.", "HSE06 single point (15 atoms, 48 k-points, spin-polarised): 42 s on 16 vCPUs (AMD EPYC).", "HSE06 DFPT permittivity and Born charges with their ground state (15 atoms, 48 k-points, further k-points of its own for the field's response, spin-polarised): 6.5 min on 32 vCPUs (AMD EPYC).", "Together these used 13 vCPU-hours."]}}